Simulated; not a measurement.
{"formula": "CoRh2Zn", "space_group": "Fm-3m", "property": "orbital make-up of the electronic states", "method": {"name": "r²SCAN, with Löwdin's projections of the states", "program": "our DFT code", "known_error": "In our tests on 61 crystals, our DFT code and VASP agreed within 0.05 eV on a centre and 1 point on a share nine times in ten, but another choice of orbitals often changes a share by 10 to 60% of itself, and typically moves a centre by 0.1 eV, or by 0.3 for an early metal's d and 0.7 for a metal's p."}, "notes": ["Our DFT code projects the states on free atoms' orbitals, made orthogonal by Löwdin's method, and our own script averages over energy, so counts and shares are approximate.", "A shell's centre is the mean energy of the middle 80% of its filled states, over all its element's atoms, and its marks are the means around their 10% and 90% points. Its count includes its share of the bonds, so a formally empty shell has one too.", "In our tests against measurement (in arXiv:1505.05245 and arXiv:2007.11150), r²SCAN put the d states of Zn and Cd 1.6 to 3.2 eV too high.", "Energies are from the Fermi level, and states are counted down to −12 eV, or −17 for Zn 3d. A shell may have gaps between its marks, so its centre is a mean and needn't be a level. Weight in a distant band can pull a mark far out, and the centre too.", "Densities of states are of both spins, and are converged to about 5%, except beside narrow peaks and in dips. Those at the Fermi level are averaged over about 0.1 eV, so beside a steep edge they take in its tail.", "The rest of the states lies in shells that aren't named, such as most elements' outer s, or in no orbital, as between the atoms. Most metals' empty p shells aren't projected on, so their neighbours' counts and shares take in part of that weight.", "The remaining notes are on the crystal's structure and ground state.", "r²SCAN puts the magnetic metals Cr, Fe and Co too low in energy beside many of their compounds, so one that has been made can seem unstable, most of all where that element is among its competing phases.", "r²SCAN can give a metal moments that are too large, or that the real one lacks, and can choose the wrong order."], "caution": "The crystal's structure or ground state is in some doubt; see the notes after the results.", "values": {"filled_shells": {"Co 3d": {"electrons_per_atom": 7.4, "centre_eV": -3.71, "lower_mark_eV": -5.4, "upper_mark_eV": -1.4}, "Rh 4d": {"electrons_per_atom": 8.5, "centre_eV": -2.71, "lower_mark_eV": -5.3, "upper_mark_eV": -0.9}, "Zn 3d": {"electrons_per_atom": 10.0, "centre_eV": -7.18, "lower_mark_eV": -7.4, "upper_mark_eV": -6.1}}, "states_at_the_fermi_level_per_eV_per_atom": 0.8, "mean_states_per_eV_per_atom_in_ranges_from_the_fermi_level": {"−1.5 to 0 eV": 0.91, "−0.3 to 0 eV": 0.53, "0 to 0.3 eV": 0.89, "0 to 1.5 eV": 0.79}, "shares_at_the_fermi_level_percent": {"Rh 4d": 56, "Co 3d": 36, "Zn 3d": 1, "the rest": 7}, "states_at_the_fermi_level_per_eV_per_atom_of_its_element": {"Co 3d": 1.15, "Rh 4d": 0.89, "Zn 3d": 0.022}}, "structure": {"cell": {"a": 5.952}, "sites": [["Co", "4a", 0, 0, 0], ["Rh", "8c", 0.25, 0.25, 0.25], ["Zn", "4b", 0.5, 0.5, 0.5]], "relaxed_in": "r²SCAN", "starting_structure": "a calculated one from the Alexandria database"}, "ground_state": {"method": "r²SCAN", "program": "our DFT code", "energy_above_hull_meV_per_atom": 17, "magnetic_order": "ferromagnetic"}, "notes_on_the_results": {"notes": ["Within 1.5 eV of the Fermi level the density of states, per eV and atom and averaged over about 0.1 eV, is highest (1.56) at the lower end of that range. Within 1.5 eV of the Fermi level it is lowest (0.25) at the upper end of that range.", "The remaining notes are on the crystal's structure and ground state.", "The ground state leaves out spin–orbit coupling, which is strong on Rh, and can change or remove the moments, and with them the order and any gap."]}, "run_times": {"this_property": ["Our DFT code, r²SCAN single point with density of states (4 atoms, 10×10×10 k-mesh, 19×19×19 k-mesh for the density of states, spin-polarised): 38 s on 4 vCPUs (AMD EPYC)."]}}